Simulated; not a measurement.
{"formula": "MgCoGa", "space_group": "Pmmm", "property": "orbital make-up of the electronic states", "method": {"name": "r²SCAN, with Löwdin's projections of the states", "program": "our DFT code", "known_error": "In our tests on 61 crystals, our DFT code and VASP agreed within 0.05 eV on a centre and 1 point on a share nine times in ten, but another choice of orbitals often changes a share by 10 to 60% of itself, and typically moves a centre by 0.1 eV, or by 0.3 for an early metal's d and 0.7 for a metal's p."}, "notes": ["Our DFT code projects the states on free atoms' orbitals, made orthogonal by Löwdin's method, and our own script averages over energy, so counts and shares are approximate.", "A shell's centre is the mean energy of the middle 80% of its filled states, over all its element's atoms, and its marks are the means around their 10% and 90% points. Its count includes its share of the bonds, so a formally empty shell has one too.", "Energies are from the Fermi level, and states are counted down to −12 eV, or −17 for Ga 4s and Ga 4p. A shell may have gaps between its marks, so its centre is a mean and needn't be a level. Weight in a distant band can pull a mark far out, and the centre too.", "Densities of states are of both spins, and are converged to about 5%, except beside narrow peaks and in dips. Those at the Fermi level are averaged over about 0.1 eV, so beside a steep edge they take in its tail.", "The remaining notes are on the crystal's structure and ground state.", "r²SCAN puts the magnetic metals Cr, Fe and Co too low in energy beside many of their compounds, so one that has been made can seem unstable, most of all where that element is among its competing phases.", "r²SCAN can give a metal moments that are too large, or that the real one lacks, and can choose the wrong order."], "caution": "Some of these results are doubtful; see the notes after them.", "values": {"filled_shells": {"Co 3d": {"electrons_per_atom": 8.1, "centre_eV": -1.5, "lower_mark_eV": -2.9, "upper_mark_eV": -0.4}, "Ga 4s": {"electrons_per_atom": 1.3, "centre_eV": -6.38, "lower_mark_eV": -8.8, "upper_mark_eV": -2.7}, "Ga 4p": {"electrons_per_atom": 2.6, "centre_eV": -2.91, "lower_mark_eV": -6.4, "upper_mark_eV": -0.7}}, "states_at_the_fermi_level_per_eV_per_atom": 0.019, "mean_states_per_eV_per_atom_in_ranges_from_the_fermi_level": {"−1.5 to 0 eV": 1.13, "−0.3 to 0 eV": 0.68, "0 to 0.3 eV": 0.016, "0 to 1.5 eV": 0.3}, "shares_at_the_fermi_level_percent": {"Co 3d": 34, "Ga 4p": 11, "the rest": 55}, "states_at_the_fermi_level_per_eV_per_atom_of_its_element": {"Co 3d": 0.019, "Ga 4s": 0.0, "Ga 4p": 0.006}}, "structure": {"cell": {"a": 2.776, "b": 3.92, "c": 4.528}, "sites": [["Mg", "1a", 0, 0, 0], ["Co", "1d", 0.5, 0, 0.5], ["Ga", "1g", 0, 0.5, 0.5]], "relaxed_in": "r²SCAN", "starting_structure": "a calculated one from the Alexandria database"}, "ground_state": {"method": "r²SCAN", "program": "our DFT code", "energy_above_hull_meV_per_atom": 92, "magnetic_order": "antiferromagnetic"}, "notes_on_the_results": {"notes": ["Within 1.5 eV of the Fermi level the density of states, per eV and atom and averaged over about 0.1 eV, is highest (2.19) at −0.35 eV. It stays above half of that from −0.93 to −0.23 eV. Within 1.5 eV of the Fermi level it is lowest (0.012) at +0.10 eV.", "The rest of the states lies in shells that aren't named, such as most elements' outer s, or in no orbital, as between the atoms. At the Fermi level it is so large that the named shells are a poor description. Most metals' empty p shells aren't projected on, so their neighbours' counts and shares take in part of that weight.", "The remaining notes are on the crystal's structure and ground state.", "The crystal lies 92 meV per atom above another structure of this formula, one from OQMD in space group Imma."]}, "run_times": {"this_property": ["Our DFT code, r²SCAN single point with density of states (6 atoms, 9×9×9 k-mesh, 16×16×16 k-mesh for the density of states, spin-polarised): 30 s on 16 vCPUs (Intel Xeon)."]}}